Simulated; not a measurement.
{"formula": "Ti4MnIr5", "space_group": "P4/mmm", "property": "optical response and colour of a metal", "method": {"name": "r²SCAN", "program": "dft", "known_error": "In our tests on 21 metals, its reflectance near 633 nm missed the measured one by 4 percentage points in the median, but by 19 to 28 in copper, TiN and AuAl₂, and in an earlier test by 38 in VN."}, "notes": ["The spectrum is that of independent particles, without local fields or spin–orbit coupling. The free electrons' damping isn't calculated, but taken as 0.1 eV. The transitions between bands are smeared by 0.1 eV, and their lifetimes, which would smooth peaks and dips, are left out.", "A reflectance is a flat surface's at normal incidence, and the colour is that of its mirror reflection in daylight. They and ε are means over polarisations. The film is free-standing and has that mean ε, and the sunlight is AM1.5G. The sphere is far smaller than the wavelength, and a value for a range is a mean over photon energy. The dip is the lowest clear local minimum from 390 to 750 nm, and its place is only rough.", "These are the figures of the magnetic order that is given, and can change much with that order. The plasma energy and colour can be far off if the moments are false.", "The lowest plasmon is taken as the first energy at which ε₁ rises through zero with an ε₂ under 2, or under 5 if that zero is sharp. The strongest peak of energy loss can lie far higher. Over 8 eV ε₁ often grazes zero, so the plasmon can be many eV wide, and another zero could have counted. Its energy hasn't been tested against measurement.", "The remaining notes are on the crystal's structure and ground state.", "r²SCAN can give a metal moments that are too large, or that the real one lacks, and can choose the wrong order."], "caution": "The crystal's structure or ground state is in some doubt; see the notes after the results.", "values": {"unscreened_plasma_energy_of_free_electrons_eV": 4.57, "least_unscreened_plasma_energy_over_polarisations_eV": 2.08, "polarisation_of_plasmon_and_onset": "across c", "lowest_plasmon_eV": 20.89, "interband_onset_eV": null, "reflectance_percent": {"450 nm": 53, "550 nm": 52, "633 nm": 50, "650 nm": 50}, "permittivity_at_633_nm": {"ε1": 14, "ε2": 23}, "dip_in_reflectance": {"wavelength_nm": 730, "reflectance_percent": 48}, "interband_ε2": {"0.5 eV": 54, "0.75 eV": 35, "1 eV": 25, "1.25 eV": 18, "1.5 eV": 18, "2 eV": 23, "3 eV": 26, "5 eV": 14}, "colour_CIELAB": {"L*": 77, "a*": 0, "b*": -2, "C*": 2}, "sunlight_absorbed_by_an_opaque_piece_percent": 44, "daylight_through_a_10_nm_film_percent": 18, "width_of_hyperbolic_range_eV": 0.0, "absorption_of_a_small_sphere_in_water_um2_per_um3": {"400 to 700 nm": 8.2, "700 to 1350 nm": 5.5}, "mean_interband_ε2_from_800_to_2500_nm": 28}, "structure": {"cell": {"a": 3.167, "c": 14.768}, "sites": [["Ti", "2g", 0, 0, 0.1965], ["Ti", "2g", 0, 0, 0.3999], ["Mn", "1a", 0, 0, 0], ["Ir", "1d", 0.5, 0.5, 0.5], ["Ir", "2h", 0.5, 0.5, 0.1024], ["Ir", "2h", 0.5, 0.5, 0.3008]], "relaxed_in": "r²SCAN", "starting_structure": "a calculated one from the Alexandria database"}, "ground_state": {"method": "r²SCAN", "program": "dft", "energy_above_hull_meV_per_atom": 55, "magnetic_order": "ferromagnetic", "kind_of_order_is_decided_in_this_method": false}, "notes_on_the_results": {"notes": ["The free electrons' plasma energy is 4.57 eV (5.4 across c and 2.1 along c). The plasmon is given for light polarised across c, where the crystal conducts best. That polarisation's ε₁ first rises through zero at 1.35 eV, but with an ε₂ of 17 that is too damped to count as a plasmon. The lowest zero that is sharp, or has little loss, is the plasmon at 20.89 eV.", "Up to 8 eV, the mean ε₂ of the transitions between bands has a local peak of 26 at 3.0 eV. For light polarised across c, the ε₂ of the transitions between bands is already over 1 at 0.3 eV, the lowest energy that is looked at, so no onset is given. A clear window, in which it stays under 1 just above the plasmon, is looked for only where the plasmon lies under 5 eV.", "At 633 nm, depending on the polarisation, it reflects 48% across c and 55% along c, a contrast of 7 points.", "The absorption of a small sphere of it in water has no strong, clear peak between 0.5 and 5 eV, but rises to 36 μm² per μm³ by 5 eV. The sphere's plasmon needs ε₁ near −3.5 and a small ε₂.", "From 0.3 eV, the lowest energy that is looked at, to 1.34 eV, ε₁ is negative for one polarisation and positive for another, and that is the widest of several such stretches. But to count as hyperbolic it has to be larger in size than ε₂ in both, and no such range is 0.05 eV wide. Within that stretch it comes nearest at 1.16 eV, where ε is −9.2 + 21i across c and 11 + 25i along c.", "The remaining notes are on the crystal's structure and ground state.", "The magnetic order is undecided, since the lowest states are too close to rank with confidence."]}, "run_times": {"this_property": ["r²SCAN single point with independent-particle optics (10 atoms, 576 k-points, 288-point k-mesh for the optics, 178 bands, k·p interpolation between the k-points, spin-polarised): 7.3 min on 4 vCPUs (AMD EPYC)."]}}